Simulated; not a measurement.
{"formula": "BaCr2H6", "space_group": "Cmmm", "property": "magnetic ground state among collinear orders", "method": {"name": "r²SCAN", "program": "dft", "known_error": "On insulators without a U in our tests, it told rightly whether a magnet has a net moment or is an antiferromagnet in 124 of 135, missed measured ordered moments by 0.4 μB on average, and gave an order to 9 of 22 that really have none. Its competing phases and elements may have used any of our builds. Put on one zero, their energies agreed within 0.13 meV per atom in nine of ten, but about one magnetic run in fifty ended in another state."}, "notes": ["The moments are spins alone, and a site's is that within a sphere whose radius is about 0.4 of its atom's shortest bond.", "A label such as H2 counts that element's sites, in the structure's order.", "r²SCAN puts the magnetic metals Cr, Fe and Co too low in energy beside many of their compounds, so this crystal's energy above the hull may be too high."], "caution": "Some of these results are doubtful; see the notes after them.", "structure": {"cell": {"a": 4.967, "b": 8.351, "c": 5.1}, "sites": [["Ba", "2a", 0, 0, 0], ["Cr", "4j", 0, 0.3462, 0.5], ["H", "4l", 0, 0.5, 0.2548], ["H", "8m", 0.25, 0.25, 0.2894]], "relaxed_in": "r²SCAN", "starting_structure": "a calculated one, made by putting other elements into a structure from the Materials Project or the Crystallography Open Database and relaxing it with the learned potential PET-OMat"}, "values": {"magnetic_order": "antiferromagnetic", "kind_of_order_is_decided_in_this_method": true, "net_moment_μB_per_formula_unit": 0.0, "site_moments_μB": {"Cr": [2.53, -2.53], "H2": [0.03, -0.03]}, "list_of_orders": [{"order": "the ground state's order (spins opposed in 1/3 of the Cr–Cr pairs at 2.90 Å, all at 4.99 Å and 2/3 at 5.02 Å)", "energy_meV_per_magnetic_atom": -74}, {"order": "spins opposed in 1/3 of the Cr–Cr pairs at 2.90 Å, none at 4.99 Å and 2/3 at 5.02 Å", "energy_meV_per_magnetic_atom": -71}, {"order": "spins opposed in none of the Cr–Cr pairs at 2.90 Å, all at 4.99 Å and none at 5.02 Å", "energy_meV_per_magnetic_atom": -2.3}, {"order": "parallel spins", "energy_meV_per_magnetic_atom": 0}, {"order": "spins opposed in all of the Cr–Cr pairs at 2.90 Å, none at 4.99 Å and none at 5.02 Å", "energy_meV_per_magnetic_atom": 108}]}, "ground_state": {"method": "r²SCAN", "program": "dft", "energy_above_hull_meV_per_atom": 16}, "notes_on_the_results": {"notes": ["By their coarse meshes of k-points, the list's energies can be several meV off.", "The crystal's relaxation began in space group P6/mmm with 9 atoms in the primitive cell, and didn't keep that symmetry.", "Spins are opposed in all of the Cr–Cr pairs at 2.57 Å and in none at 2.96 Å.", "This is the lowest state found from nine collinear starts. The list's distances and energies, per Cr, are from rougher runs with fewer k-points, on the structure relaxed from parallel spins. With the two compared states relaxed and with the full k-points, this state lies 173 meV per Cr below parallel spins. The list leaves out further states, from +71 up.", "This order ends lower than in the list, after a relaxation that strains the crystal by up to 4.0% and shifts atoms by up to 0.11 Å.", "Calculated moments can open a gap as narrow as this crystal's in one that is really a metal, as r²SCAN's do in TaSe₂, though a real gap may also be wider."]}}